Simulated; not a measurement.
{"formula": "Sc2ZrZn3", "space_group": "P-3m1", "property": "magnetic moments under pressure", "method": {"name": "r²SCAN, from cells of slightly less and more volume with the shape and atoms relaxed, at 0 K", "program": "dft", "known_error": "In our tests of r²SCAN on three strongly magnetic metals, the net moment's fall with pressure was within 12% of the measured one in two of them, but three times too small in YFe₂, and in 29 crystals whose d ln m/d ln V was 1 or more, another meta-GGA found no magnetic order in half, and typically differed by a factor of two in the rest."}, "caution": "The crystal's structure or ground state is in some doubt; see the notes after the results.", "values": {"log_moment_slope_with_log_volume": 3.96, "hydrostatic_bulk_modulus_GPa": 90.7}, "structure": {"cell": {"a": 4.701, "c": 5.779}, "sites": [["Sc", "2d", "1/3", "2/3", 0.334], ["Zr", "1a", 0, 0, 0], ["Zn", "1b", 0, 0, 0.5], ["Zn", "2d", "1/3", "2/3", 0.8316]], "relaxed_in": "r²SCAN", "starting_structure": "a calculated one from the Alexandria database"}, "ground_state": {"method": "r²SCAN", "program": "dft", "energy_above_hull_meV_per_atom": 17, "magnetic_order": "antiferromagnetic"}, "notes_on_the_results": {"notes": ["With 2% less and more volume (steps of 0.02 in ln V), and the shape and atoms relaxed, in the same magnetic order, the pressure changes by +1.89 and −1.74 GPa, which is a bulk modulus of 90.7 GPa. Each 1% of volume changes a by 0.33% and c by 0.34%.", "The integral of the spin density's size, which is 0.17 μB per atom, changes by −7.97% when squeezed and by +7.87% when stretched, so d ln m/d ln V is 3.96.", "The remaining notes are on the crystal's structure and ground state.", "Another structure of this formula, one from Alexandria in space group P4/mmm, lies 10 meV per atom below the crystal.", "DFT often gives a metal weak moments that the real one lacks, so this one's may not be real.", "In its magnetic order, a distortion strains the crystal by up to 0.4%, which is averaged out in the structure that is given."]}, "run_times": {"this_property": ["r²SCAN relaxation in a fixed cell, 7 runs (12 atoms, 432 k-points, spin-polarised): from 27 s (2 steps) to 68 s (3 steps) on 16 vCPUs, summing to 5.5 min."]}}